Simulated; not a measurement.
{"formula": "Pd3Au2Sn2", "space_group": "R-3m", "property": "relaxed structure and formation energy", "method": {"name": "r²SCAN", "program": "dft", "known_error": "On alloys and other crystals with few anions or none in our tests, it missed measured formation enthalpies by 0.05 eV per atom and volumes by 1.5% on average. Its competing phases and elements may have used any of our builds. Put on one zero, their energies agreed within 0.13 meV per atom in nine of ten, but about one magnetic run in fifty ended in another state."}, "notes": ["A learned potential took the relaxation's first steps, and DFT finished it. No distortion of lower symmetry was looked for, except any that an order of spins or orbitals brings, so the crystal may be unstable against one.", "The values with spin–orbit coupling rest on a further run, with no atom moved. All the others leave it out.", "The hull is built from a list of measured and predicted phases of these elements, in the same method. Most of those were relaxed by a learned potential and then loosely by DFT, which in a few left the potential's cell as it was.", "In our tests the cohesive energies of 22 transition metals missed by 0.4 eV per atom on average, and a compound carries its elements' errors in proportion.", "The states at the Fermi level are averaged over about 0.1 eV.", "A label such as Pd1 counts that element's sites, in the structure's order.", "The formation energy is relative to fcc Pd (ferromagnetic in r²SCAN, unlike the real metal; the moments lower that metal by about 10 meV per Pd atom), fcc Au and grey Sn.", "Our list of phases has no other structure of this formula, so none was compared.", "r²SCAN puts grey tin, the reference for Sn, about 0.1 eV per atom too far below white tin, the metal (against the real difference in Mehl et al., arXiv:2010.07168). So a metal's formation energy can be about 0.1 eV too high for each Sn atom, as our fit to measured intermetallics also finds, with a wide scatter. That changes its energy above the hull only where elemental Sn is a competing phase."], "values": {"formation_energy_eV_per_atom": -0.306, "energy_above_hull_meV_per_atom": 65, "cohesive_energy_eV_per_atom": 3.97, "band_gap_eV": 0.0, "states_at_fermi_level_per_eV_per_atom": 0.39, "unenhanced_sommerfeld_coefficient_mJ_per_K2_per_mol_of_atoms": 0.91, "density_g_per_cm3": 12.64, "volume_Å3_per_atom": 17.84, "magnetic_order": "none", "formation_energy_with_spin_orbit_eV_per_atom": -0.3, "band_gap_with_spin_orbit_eV": 0.0, "states_at_fermi_level_with_spin_orbit_per_eV_per_atom": 0.39, "dimensions_of_bonding": 3, "is_polar": false, "nearest_neighbours_Å": {"Pd–Sn": 2.62, "Pd–Au": 2.83}, "neighbours": {"Pd1": "2 Au at 2.86 Å, 6 Pd at 2.94 Å and 6 Sn at 2.99 Å", "Pd2": "4 Sn (3 at 2.62 and 1 at 2.79 Å), 4 Au (1 at 2.83 and 3 at 3.03 Å) and 3 Pd at 2.94 Å", "Au": "5 Pd (1 at 2.83, 1 at 2.86 and 3 at 3.03 Å), 3 Au at 2.93 Å and 3 Sn at 2.97 Å", "Sn": "7 Pd (3 at 2.62, 1 at 2.79 and 3 at 2.99 Å) and 3 Au at 2.97 Å"}, "shortest_distances_of_other_pairs_Å": {"Sn–Sn": 3.9}, "lowest_mixture_of_other_formulas": [{"formula": "Pd5Sn3", "space_group": "C2/c", "share_of_atoms": 0.571, "formation_energy_eV_per_atom": -0.523, "structure_is_by_analogy": true}, {"formula": "Au", "share_of_atoms": 0.286}, {"formula": "PdSn", "space_group": "Pnma", "share_of_atoms": 0.143, "formation_energy_eV_per_atom": -0.503, "structure_is_from": "the Materials Project"}], "energy_above_that_mixture_meV_per_atom": 65}, "structure": {"cell": {"a": 4.53, "c": 21.079}, "sites": [["Pd", "3a", 0, 0, 0], ["Pd", "6c", 0, 0, 0.2699], ["Au", "6c", 0, 0, 0.1356], ["Sn", "6c", 0, 0, 0.4021]], "relaxed_in": "r²SCAN", "before_relaxation": {"source": "a calculated one from the Alexandria database", "space_group": "C2/m", "cell": {"a": 7.856, "b": 4.633, "c": 7.582, "beta": 111.34}, "sites": [["Pd", "2a", 0, 0, 0], ["Pd", "4i", 0.2696, 0, 0.8097], ["Au", "4i", 0.1366, 0, 0.4065], ["Sn", "4i", 0.4007, 0, 0.2071]]}}, "notes_on_the_results": {"notes": ["The crystal's relaxation began in space group C2/m with 7 atoms in the primitive cell, and ended within 0.03 Å of the higher symmetry of space group R-3m.", "No lower state came from starting with parallel spins."]}, "run_times": {"relaxation_and_ground_state": ["The learned potential PET-MAD, first guess at the structure, which DFT may not use (7 atoms): 10 s on 4 vCPUs (AMD EPYC).", "r²SCAN single point, 4 runs (7 atoms): from 20 s (75 k-points, spin-polarised) to 36 s (256 k-points, spin-polarised, light settings) on 4 vCPUs (Intel Xeon), summing to 98 s.", "r²SCAN relaxation, 2 runs (7 atoms): 23 s (300 k-points, 8 steps) and 31 s (726 k-points, 6 steps) on 16 vCPUs.", "r²SCAN single point with band energies (7 atoms, 405 k-points, bands at 516 k-points): 12 s on 16 vCPUs (Intel Xeon).", "r²SCAN single point with density of states (7 atoms, 192 k-points, 1,536-point k-mesh for the density of states): 12 s on 16 vCPUs (Intel Xeon).", "r²SCAN+SOC single point with density of states (7 atoms, 192 k-points, 1,536-point k-mesh for the density of states): 81 s on 16 vCPUs (Intel Xeon).", "Together these used 50 vCPU-minutes."]}}